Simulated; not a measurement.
{"formula": "CsBeScTe3", "space_group": "Cmcm", "property": "effective masses", "method": {"name": "r²SCAN+rVV10 without spin–orbit coupling or phonons, as the bare bands' conductivity masses, averaged over each edge's carriers at 300 K", "program": "The DFT code and BoltzTraP2 26.3.1", "known_error": "In our tests against HSE06 with spin–orbit coupling, r²SCAN's mean masses were 8% off for the electrons of 12 semiconductors and 13% off for the holes of nine, which were mostly too light."}, "notes": ["A carrier's mass is the harmonic mean over directions.", "The distance to the next band is the least at one k-point, among the states within 0.1 eV of the edge.", "Spin–orbit coupling on its heavy atoms can change the masses markedly.", "Coordinates of k are in the reciprocal axes of the conventional cell.", "The remaining notes are on the crystal's structure and ground state.", "Without spin–orbit coupling, a narrow gap in r²SCAN+rVV10 of a compound of Sb, Te, Hg or Tl can be too wide as well as too narrow.", "With spin–orbit coupling a gap in r²SCAN+rVV10 is usually too narrow, so it needn't be nearer the real one than the gap without."], "structure": {"cell": {"a": 4.149, "b": 16.803, "c": 11.096}, "sites": [["Cs", "4c", 0, 0.2588, 0.25], ["Be", "4c", 0, 0.5378, 0.25], ["Sc", "4a", 0, 0, 0], ["Te", "4c", 0, 0.9478, 0.25], ["Te", "8f", 0, 0.3847, 0.5621]], "relaxed_in": "r²SCAN+rVV10", "starting_structure": "a calculated one from the Open Quantum Materials Database"}, "values": {"electron_mass_mₑ": 0.71, "electron_masses_by_direction_mₑ": {"along a": 0.29, "along c": 1.5, "along b": 11}, "electron_density_of_states_mass_mₑ": 1.5, "effective_density_of_conduction_states_at_300_K_per_cm3": 4.7e+19, "conduction_bottom_at": "zone-boundary point k = (0, 1, 0)", "distance_to_the_next_conduction_band_eV": 0.1, "hole_mass_mₑ": 0.38, "hole_masses_by_direction_mₑ": {"along a": 0.15, "along c": 0.9, "along b": 3.8}, "hole_density_of_states_mass_mₑ": 0.71, "effective_density_of_valence_states_at_300_K_per_cm3": 1.5e+19, "valence_top_at": "Γ", "distance_to_the_next_valence_band_eV": 0.22}, "ground_state": {"method": "r²SCAN+rVV10", "program": "dft", "energy_above_hull_meV_per_atom": 0, "magnetic_order": "none"}, "run_times": {"this_property": ["r²SCAN+rVV10 single point with band energies, 6 runs (12 atoms, 24 k-points): from 8 s (bands at 34 k-points) to 33 s (bands at 320 k-points) on 16 vCPUs, summing to 2.1 min.", "BoltzTraP2, band interpolation and Boltzmann transport (12 atoms, 6 bands, 683 irreducible k-points): 15 s on 4 vCPUs (AMD EPYC).", "Together these used 34 vCPU-minutes."]}}